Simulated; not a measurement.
{"formula": "Ba3Si2As4", "space_group": "C2/c", "property": "lattice thermal conductivity", "of": {"temperature_K": 600}, "method": {"name": "the phonons' Boltzmann equation with three-phonon, four-phonon and isotope scattering, and wave-like tunnelling between branches, on forces from r²SCAN+rVV10", "program": "The DFT code, phono3py 4.13 and FourPhonon 1.3, with our own scripts for the force constants", "known_error": "In our test of r²SCAN near 300 K on 7 crystals with such strongly damped phonons, it was typically a factor of 1.4 from the measured value, and mostly too low."}, "notes": ["The conductivity is a mean over directions, for the perfect lattice as it is at 0 K, whether or not that survives to this temperature.", "The force constants were fitted to the forces in 78 randomly displaced supercells, with Born charges found by perturbation theory with r²SCAN.", "The strongest bonds set the cubic forces' share, which says little of a loosely held atom.", "The carriers' medians are weighted by the heat that each mode carries, and that of the free path needn't be the product of the other two. These medians follow whichever modes still carry the heat, so more scattering can raise them.", "Branches are counted from the lowest at each wavevector.", "The phonons' mesh has 378 wavevectors, and a listed mode's share of the heat is that of all its equivalent wavevectors together. The modes nearest Γ also stand for the longer waves that the mesh misses, so their shares, and those of the lowest frequencies, depend on the mesh. The four-phonon rates are sampled at random, so the lifetime and share of a mode that is scattered mostly that way can be far off.", "Tunnelling between branches is in the conductivity, and is left out of the shares of the heat and of the medians.", "An element's sites are numbered in the order in which the structure lists them.", "Wavevectors q are in the reciprocal axes of the conventional cell. After ≡ comes the shortest equivalent one."], "caution": "Some of these results are doubtful; see the notes after them.", "values": {"conductivity_W_per_m_K": 0.75, "conductivity_by_axis_W_per_m_K": {"a": 0.78, "b": 0.68, "c": 0.69}, "principal_conductivities_W_per_m_K": [0.68, 0.68, 0.91], "isotopically_pure_conductivity_W_per_m_K": 0.76, "conductivity_in_100_nm_grains_W_per_m_K": 0.64, "conductivity_by_axis_within_one_100_nm_grain_W_per_m_K": {"a": 0.68, "b": 0.57, "c": 0.59}, "frequency_below_which_heat_is_carried_in_100_nm_grains_cm-1": {"50%": 42, "90%": 102}, "percent_of_heat_by_the_lowest_three_branches_in_100_nm_grains": 52, "lattice_thermal_diffusivity_mm2_per_s": 0.56, "isochoric_heat_capacity_MJ_per_m3_K": 1.35, "heat_carriers": {"median_free_path_nm": 10, "median_speed_km_per_s": 1.8, "median_lifetime_ps": 4.6, "percent_of_heat_capacity_that_carries_half_the_heat": 0.69}, "frequency_below_which_heat_is_carried_cm-1": {"50%": 31, "90%": 96}, "percent_of_heat_by_frequency_cm-1": {"0 to 20": 20, "20 to 40": 38, "40 to 60": 14, "60 to 80": 11, "80 to 100": 7, "100 to 120": 4, "120 to 140": 2, "over 140": 4}, "percent_of_heat_by_branch": {"1": 26, "2": 17, "3": 17, "4": 2, "5": 5, "6": 3, "7 to 54": 31}, "modes_that_carry_the_most_heat": [{"branch": 3, "at": "q = (1/7, 0, 0)", "equivalent_wavevectors": 2, "frequency_cm-1": 24, "speed_km_per_s": 3.9, "lifetime_ps": 23, "percent_of_heat": 4.3}, {"branch": 2, "at": "q = (0, 0, 1/9)", "equivalent_wavevectors": 2, "frequency_cm-1": 11, "speed_km_per_s": 1.9, "lifetime_ps": 84, "percent_of_heat": 3.5}, {"branch": 3, "at": "q = (0, 1/3, 0)", "equivalent_wavevectors": 2, "frequency_cm-1": 26, "speed_km_per_s": 4.0, "lifetime_ps": 14, "percent_of_heat": 3.3}, {"branch": 1, "at": "q = (0, 0, 1/9)", "equivalent_wavevectors": 2, "frequency_cm-1": 11, "speed_km_per_s": 1.8, "lifetime_ps": 73, "percent_of_heat": 2.9}, {"branch": 1, "at": "q = (1/7, 1/3, 0)", "equivalent_wavevectors": 4, "frequency_cm-1": 18, "speed_km_per_s": 2.1, "lifetime_ps": 28, "percent_of_heat": 2.9}, {"branch": 3, "at": "q = (1/7, 0, −1/9)", "equivalent_wavevectors": 2, "frequency_cm-1": 21, "speed_km_per_s": 3.8, "lifetime_ps": 16, "percent_of_heat": 2.8}, {"branch": 1, "at": "q = (0, 1/3, 0)", "equivalent_wavevectors": 2, "frequency_cm-1": 12, "speed_km_per_s": 1.8, "lifetime_ps": 45, "percent_of_heat": 2.3}, {"branch": 1, "at": "q = (1/7, 1/3, −1/9)", "equivalent_wavevectors": 4, "frequency_cm-1": 17, "speed_km_per_s": 1.9, "lifetime_ps": 23, "percent_of_heat": 2.0}], "heat_capacity_weighted_anharmonic_linewidth_percent_of_frequency": 4.1, "cubic_forces_at_classical_thermal_displacements_percent_of_harmonic": 28, "four_phonon_percent_of_heat_carrying_phonons_scattering": 19, "tunnelling_percent_of_conductivity": 25}, "structure": {"cell": {"a": 9.566, "b": 17.481, "c": 7.718, "beta": 122.58}, "sites": [["Ba", "4e", 0, 0.0565, 0.25], ["Ba", "4e", 0, 0.5659, 0.25], ["Ba", "4e", 0, 0.8097, 0.25], ["Si", "8f", 0.148, 0.3186, 0.3435], ["As", "8f", 0.2394, 0.4276, 0.2545], ["As", "8f", 0.2455, 0.198, 0.2945]], "relaxed_in": "r²SCAN+rVV10", "starting_structure": "a measured one from the Crystallography Open Database"}, "ground_state": {"method": "r²SCAN+rVV10", "program": "dft", "energy_above_hull_meV_per_atom": 0, "magnetic_order": "none"}, "notes_on_the_results": {"notes": ["The direction of the lowest principal value lies 16° from c.", "The conductivity would be 23% higher without four-phonon scattering, and unchanged in the relaxation-time approximation.", "Our own correction for the longest sound waves, which phono3py's mesh samples poorly, gives 11% of the conductivity.", "The grains' walls are taken to scatter every phonon. The conductivity in grains includes 0.19 W/(m K) of tunnelling, which was calculated again with the walls' scattering added to the modes' widths. The values by axis within one grain include tunnelling.", "Tunnelling isn't calculated again for the mean values without four-phonon scattering and with one isotope of each element, but is held at 0.19 W/(m K).", "By the fitted force constants, the lowest optical mode at Γ is 40 cm⁻¹, with 66% of its kinetic energy on Ba (43% on Ba3 and 15% on Ba2) and 31% on As (19% on As2 and 12% on As1); and the lowest mode of the waves that double the cell, at the zone-boundary point q = (1, 0, 0) ≡ (0, 1, 0), is 30 cm⁻¹, with 72% of its kinetic energy on Ba (26% on Ba2 and 23% on Ba3) and 26% on As (22% on As1). Under 40 cm⁻¹ the fit can be off by tens of cm⁻¹, and can hide a weak instability. A mode can be low because its atoms are heavy, so these shares needn't show which atom is held most loosely.", "At 600 K its phonons are strongly damped. Heat then also shifts their frequencies, which is left out, and can change the value by a third or more.", "A separate calculation of its harmonic spectrum, by frozen waves, found no imaginary mode at its own wavevectors.", "The remaining notes are on the crystal's structure and ground state.", "At its size, the gap in r²SCAN+rVV10 is typically 20 to 40% too narrow, by our tests, and can be under half the real one."]}, "run_times": {"this_property": ["Drawing of randomly displaced supercells: 2 s on 4 vCPUs (Intel Xeon).", "r²SCAN+rVV10 single point, 8 runs: from 3 s (90 atoms, 4 k-points) to 4 s (90 atoms, 12 k-points) on one H100 GPU, summing to 28 s.", "r²SCAN+rVV10 single point, 35 runs: from 8 s (54 atoms, 4 k-points) to 86 s (90 atoms, 12 k-points) on 16 vCPUs, summing to 14 min.", "r²SCAN+rVV10 single point, 39 runs: from 24 s (54 atoms, 4 k-points) to 4.5 min (90 atoms, 4 k-points) on 4 vCPUs, summing to 51 min.", "r²SCAN DFPT permittivity and Born charges with their ground state (18 atoms, 48 k-points, further k-points of its own for the field's response): 7 s on one H100 GPU.", "phono3py and FourPhonon, phonon Boltzmann transport with three-phonon scattering and randomly sampled four-phonon processes, after a fit of force constants to given forces (18 atoms, 378 three-phonon q-points): 4.5 min on 16 vCPUs (AMD EPYC).", "Together these used 8.2 vCPU-hours and 35 s of an H100."]}}